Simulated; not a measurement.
{"formula": "Pd4AuIn", "space_group": "C2/m", "property": "Mössbauer parameters", "of": {"nucleus": "197Au"}, "method": {"name": "r²SCAN", "program": "dft", "known_error": "Those of linear gold(I) were 11 to 38% too small, and those of square-planar gold(III) up to 1.9 mm/s off, most of all where the measured one is near zero."}, "notes": ["Spin–orbit coupling is left out, which can move the gradients at and beside Au and In. In our tests it moved some heavy elements' by next to nothing, and Bi's in Bi₂Se₃ by over half."], "values": {"sites": {"Au": {"isomer_shift_mm_per_s": null, "quadrupole_splitting_mm_per_s": 1.07, "Vzz_1e21_V_per_m2": 9.92, "asymmetry": 0.29, "Vzz_axis": "along c (towards a neighbouring In)"}}}, "structure": {"cell": {"a": 8.897, "b": 3.942, "c": 5.772, "beta": 108.14}, "sites": [["Pd", "4i", 0.3328, 0, 0.1676], ["Pd", "4i", 0.3346, 0, 0.6667], ["Au", "2a", 0, 0, 0], ["In", "2c", 0, 0, 0.5]], "relaxed_in": "r²SCAN", "starting_structure": "a calculated one from the Alexandria database"}, "ground_state": {"method": "r²SCAN", "program": "dft", "energy_above_hull_meV_per_atom": 18, "magnetic_order": "none"}, "notes_on_the_results": {"notes": ["The parameters are for atoms at rest. Velocities are for the γ ray of 77.3 keV. The splitting has the sign of eQVzz, for the ground level's tabulated quadrupole moment Q of +547 mb (Stone, IAEA, INDC(NDS)-0833, 2021).", "At Au the isomer shift comes out as +1.25 mm/s.", "By Löwdin's projections in the DFT code, Au's d orbitals hold 9.69 electrons, and dxy + dx²−y² − (dxz + dyz)/2 − dz² is +0.03, with z along the axis of Vzz. These counts move charge from anions to cations, so they compare only between sites with like neighbours, and to about 0.03 electron. A positive imbalance makes Vzz more positive, but uneven p orbitals, which aren't counted, often outweigh it.", "The isomer shift is against a source in Pt, from the density at the nucleus by a straight line that is fitted to the measured shifts of 12 sites. It misses those by nearly a fifth of their range, so the shift isn't given as a value."]}, "run_times": {"this_property": ["r²SCAN single point with electric field gradients (6 atoms, 4,500 k-points): 30 s on 16 vCPUs (Intel Xeon).", "r²SCAN single point with electric field gradients on a coarser k-mesh as a check (6 atoms, 1,920 k-points): 76 s on 4 vCPUs (Intel Xeon).", "r²SCAN single point (6 atoms, 972 k-points): 41 s on 4 vCPUs (AMD EPYC).", "Together these used 16 vCPU-minutes."]}}